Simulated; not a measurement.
{"material": "amorphous SiO₂/largely crystalline HfO₂ with an oxide layer of 75% C and 25% Lu", "family": "dipole layers between amorphous silica and largely crystalline hafnia", "design": {"dopant": "Lu", "codopant": "C", "share": 75}, "added_cations_1e14_per_cm2": {"C": 5.44, "Lu": 1.81}, "method": "Learned potentials made this structure. NEP89 quenched the two films, and PET-MAD relaxed them, and then, with every mass set to 25 u, melted the middle of the stack at 5000 K, held it at 3200 K for 4.5 ps, cooled it to 1400 K in 9 ps and then to 100 K, and relaxed it. r²SCAN at 500 eV (PAW, Γ point, dipole correction) then relaxed it for up to 12 steps, towards 0.12 eV/Å. Atoms tagged 0 stayed where the potentials put them, and those tagged 2 moved as one body. The undoped stacks' and crystalline oxides' values were calculated beforehand in the DFT code, with the same PAW files. A threshold shift is the vacuum step of a blank, which is the same stack with a layer of HfO₂, less this stack's. In trials with C alone, no chain of bonds joined the silica to the hafnia in 12 of 16 cells. The shift of such a cell is that of two separate faces with the oxide between them, and not of a bonded gate stack. About half of the carbon was free CO₂.", "check_against_measurements": "This method missed its check: for six elements, differences between mean shifts were 0.32 V off, where 0.25 was allowed and predicting no change gives 0.44. That supports a large change's direction, and not its size. The other quantities are unchecked. No measured shift was compared for C. No measured shift was compared for Lu.", "limits": "There is no silicon channel, gate metal or fixed charge, and the layer was put at the interface by hand. The potentials have no explicit long-range electrostatics. PET-MAD's energies favour large dipoles more than r²SCAN's do, so it probably exaggerates differences between layers. The slab's free faces can set its gap. The melt's height is fixed by an assumed volume for each oxide, which the added thickness mostly repeats.", "note": "This is one small glass. Its step scatters from glass to glass by 0.6 to 1.2 V, depending on the layer, so only the mean of many is a prediction. A state's shares are as the DFT code divides it among the atoms, and another division would give other shares.", "zero_of_the_shifts": "The blank only adds HfO₂ to HfO₂, which should shift nothing, yet its vacuum step lies 0.26 ± 0.05 V from that of the stack with no layer, for an unknown cause. So the zero of these shifts is unsure by about that much, and those from the blank were mostly more negative than the measured ones.", "threshold_shift_of_all_cells_V": {"mean": -0.466, "standard_error": 0.112, "cells": 119, "mean_from_the_stack_with_no_layer": -0.196}, "r2SCAN": {"vacuum_step_hafnia_less_silica_eV": -1.936, "slab_gap_eV": 3.626, "highest_filled_state_shares": {"O": 0.94, "Si": 0.0, "Hf": 0.05, "Lu": 0.0, "C": 0.0}, "lowest_empty_state_shares": {"O": 0.38, "Si": 0.0, "Hf": 0.61, "Lu": 0.0, "C": 0.0}, "threshold_shift_V": -0.008, "largest_force_left_eV_per_angstrom": 0.117, "dopants": {"C": {"effective_coordination_number": 2.3, "oxygen_bond_angstrom": 1.2, "share_of_its_oxygens_on_Si": 0.0, "share_of_its_oxygens_on_Hf": 0.43}, "Lu": {"effective_coordination_number": 4.78, "oxygen_bond_angstrom": 2.169, "share_of_its_oxygens_on_Si": 0.5, "share_of_its_oxygens_on_Hf": 0.3}}, "Si_O_Si_bridges": 44, "oxygens_on_one_Si": 8, "O_O_bonds": 0}, "structure_from_the_learned_potentials": {"cell_angstrom": [10.5, 10.5, 30.0], "elements": "O O O O O Si Si O Si Si Si Si O O O O O O Si O O O Si O Si Si O Si Si O O O O O O Si O O O O Si O O O O Si Si Si O O O Si Si Si O O O O O O O Si O O O Si O O Si Si O O Hf Hf O Hf Hf O Hf O O O O O Hf O O O O Hf O O Hf Hf Hf Hf Hf O Hf O O Hf Hf O O O O O O O O Hf O O Hf O Hf O O O O O Hf O O Hf O O O O O Hf O O O O Hf O Hf O O O Hf O O Lu O O O C C O C O O O C O O Lu O C O O O C O", "tags": "11100010101011010011110001001100010111001110101101010011110111000111000021212112221112111112212111112221211122222222222121111112212221112112122211111111111111111111111", "positions_angstrom": [[6.561, 9.177, 11.917], [1.628, 7.828, 9.948], [10.036, 8.571, 12.615], [3.056, 2.138, 5.253], [9.836, 2.84, 7.546], [6.588, 8.017, 8.503], [9.21, 7.297, 13.21], [6.633, 6.939, 7.299], [3.009, 8.26, 9.316], [5.746, 5.693, 6.811], [4.38, 2.12, 10.969], [9.728, 3.36, 5.992], [9.282, 9.807, 10.428], [6.799, 6.432, 20.199], [7.892, 8.933, 8.348], [3.039, 1.432, 10.349], [4.562, 0.267, 6.421], [6.863, 2.815, 7.486], [6.596, 7.576, 11.598], [9.326, 4.331, 15.094], [5.23, 0.942, 11.65], [6.568, 7.347, 9.978], [1.737, 2.535, 6.087], [1.404, 1.349, 7.163], [3.181, 6.99, 6.666], [0.373, 6.977, 9.386], [0.522, 5.616, 8.495], [4.098, 9.515, 7.287], [10.009, 10.009, 11.876], [8.868, 1.486, 18.043], [2.936, 9.624, 8.439], [5.341, 8.984, 8.176], [10.031, 4.957, 6.117], [1.051, 10.453, 11.507], [1.696, 6.51, 6.265], [1.506, 1.376, 10.886], [3.973, 8.404, 10.573], [2.379, 7.32, 12.476], [3.284, 7.019, 8.301], [5.412, 4.876, 8.172], [7.605, 1.018, 17.09], [0.532, 1.726, 9.646], [1.356, 2.475, 12.06], [1.871, 3.975, 6.856], [3.866, 3.237, 12.055], [6.883, 3.196, 5.891], [1.114, 6.336, 12.033], [2.347, 3.686, 12.497], [3.531, 8.483, 6.164], [1.892, 4.982, 11.627], [0.426, 2.668, 5.131], [3.845, 7.934, 12.123], [5.512, 3.273, 8.286], [0.095, 1.511, 8.119], [10.16, 8.145, 8.532], [10.434, 8.104, 16.894], [10.438, 6.494, 10.872], [0.06, 6.214, 13.321], [6.562, 4.777, 5.762], [6.094, 0.249, 14.0], [9.272, 0.569, 12.802], [9.268, 9.48, 8.859], [9.449, 0.382, 8.021], [4.343, 6.039, 6.086], [8.344, 2.953, 5.284], [5.49, 10.187, 12.647], [5.338, 2.804, 9.832], [5.192, 6.987, 12.271], [0.892, 5.282, 6.957], [4.426, 1.811, 6.044], [4.299, 2.592, 7.467], [5.72, 2.302, 5.196], [7.434, 1.832, 24.439], [0.25, 3.319, 20.613], [2.181, 0.689, 24.858], [2.187, 0.122, 19.416], [3.934, 1.839, 24.438], [5.658, 9.225, 21.079], [9.456, 0.43, 19.658], [2.178, 5.943, 24.866], [0.431, 3.092, 22.86], [9.181, 8.382, 24.808], [2.129, 7.064, 20.842], [9.29, 7.007, 20.915], [4.055, 3.142, 20.79], [5.686, 0.689, 24.862], [2.209, 3.922, 21.093], [2.221, 9.663, 21.18], [2.038, 0.568, 17.18], [7.404, 3.21, 20.718], [8.933, 3.824, 11.301], [0.429, 5.618, 23.051], [3.929, 7.093, 24.436], [0.676, 4.778, 15.267], [9.182, 9.75, 23.329], [8.8, 5.777, 19.258], [7.669, 8.393, 20.621], [5.633, 4.28, 21.226], [9.1, 3.681, 17.034], [0.371, 6.864, 18.714], [9.179, 5.941, 24.869], [0.431, 1.835, 24.439], [5.683, 9.754, 23.333], [3.652, 1.495, 19.682], [5.681, 5.945, 24.865], [3.875, 9.424, 19.131], [7.955, 6.91, 12.2], [1.473, 0.435, 14.943], [7.434, 0.367, 23.041], [5.681, 3.131, 24.813], [9.182, 3.127, 24.821], [2.18, 9.756, 23.33], [2.178, 8.384, 24.802], [0.43, 8.344, 22.849], [7.432, 7.09, 24.438], [0.43, 0.371, 23.043], [9.181, 4.5, 23.346], [7.441, 3.09, 22.86], [5.678, 8.385, 24.808], [9.33, 9.539, 21.222], [3.932, 8.345, 22.85], [1.123, 6.25, 16.688], [0.441, 8.045, 20.645], [0.816, 1.562, 19.771], [7.664, 3.991, 18.935], [5.513, 0.266, 19.533], [3.97, 9.345, 16.019], [7.436, 8.339, 22.852], [3.93, 5.617, 23.053], [6.129, 0.901, 17.754], [3.935, 0.371, 23.046], [5.681, 4.505, 23.343], [2.183, 3.13, 24.813], [5.874, 1.823, 20.71], [9.065, 4.444, 21.238], [3.774, 5.025, 16.615], [0.43, 7.092, 24.435], [8.027, 10.212, 16.212], [3.761, 8.124, 20.765], [9.18, 0.684, 24.859], [9.046, 1.953, 20.837], [7.433, 5.617, 23.052], [2.178, 4.503, 23.342], [3.933, 3.092, 22.856], [4.136, 9.298, 12.97], [8.285, 7.887, 16.623], [0.544, 3.383, 16.615], [5.945, 8.153, 15.872], [0.468, 9.548, 19.191], [4.956, 8.762, 15.932], [5.833, 6.428, 19.284], [4.095, 4.067, 18.693], [8.285, 3.376, 12.135], [7.607, 2.929, 12.978], [8.778, 5.716, 17.242], [6.037, 6.253, 18.092], [1.753, 0.497, 16.049], [4.641, 6.63, 19.772], [2.096, 4.056, 14.037], [7.949, 0.969, 14.314], [7.726, 2.299, 16.053], [0.465, 7.086, 17.421], [7.499, 10.215, 19.618], [10.228, 4.223, 18.966], [8.624, 7.515, 14.644], [3.954, 4.58, 17.654], [8.25, 7.875, 18.776]]}, "structure_after_r2SCAN": {"cell_angstrom": [10.5, 10.5, 30.0], "elements": "O O O O O Si Si O Si Si Si Si O O O O O O Si O O O Si O Si Si O Si Si O O O O O O Si O O O O Si O O O O Si Si Si O O O Si Si Si O O O O O O O Si O O O Si O O Si Si O O Hf Hf O Hf Hf O Hf O O O O O Hf O O O O Hf O O Hf Hf Hf Hf Hf O Hf O O Hf Hf O O O O O O O O Hf O O Hf O Hf O O O O O Hf O O Hf O O O O O Hf O O O O Hf O Hf O O O Hf O O Lu O O O C C O C O O O C O O Lu O C O O O C O", "tags": "11100010101011010011110001001100010111001110101101010011110111000111000021212112221112111112212111112221211122222222222121111112212221112112122211111111111111111111111", "positions_angstrom": [[6.594, 9.192, 11.894], [1.637, 7.814, 9.957], [10.056, 8.616, 12.623], [3.056, 2.138, 5.253], [9.836, 2.84, 7.546], [6.588, 8.017, 8.503], [9.25, 7.338, 13.225], [6.633, 6.939, 7.299], [3.013, 8.261, 9.32], [5.746, 5.693, 6.811], [4.409, 2.119, 10.98], [9.728, 3.36, 5.992], [9.293, 9.796, 10.421], [7.216, 6.601, 20.349], [7.892, 8.933, 8.348], [3.073, 1.417, 10.368], [4.562, 0.267, 6.421], [6.863, 2.815, 7.486], [6.63, 7.588, 11.598], [9.497, 4.478, 15.163], [5.267, 0.976, 11.716], [6.594, 7.345, 9.98], [1.737, 2.535, 6.087], [1.404, 1.349, 7.163], [3.181, 6.99, 6.666], [0.373, 6.976, 9.387], [0.522, 5.616, 8.495], [4.098, 9.515, 7.287], [10.026, 10.035, 11.853], [9.202, 1.606, 18.07], [2.936, 9.624, 8.439], [5.341, 8.984, 8.176], [10.031, 4.957, 6.117], [1.069, 10.467, 11.496], [1.696, 6.51, 6.265], [1.532, 1.391, 10.881], [3.981, 8.41, 10.571], [2.419, 7.327, 12.484], [3.284, 7.019, 8.301], [5.412, 4.876, 8.172], [7.924, 1.128, 17.144], [0.556, 1.738, 9.64], [1.386, 2.494, 12.055], [1.871, 3.975, 6.856], [3.887, 3.263, 12.03], [6.883, 3.196, 5.891], [1.142, 6.366, 12.018], [2.374, 3.714, 12.473], [3.531, 8.483, 6.164], [1.903, 5.004, 11.604], [0.426, 2.668, 5.131], [3.883, 7.948, 12.125], [5.512, 3.273, 8.286], [0.095, 1.511, 8.119], [10.174, 8.149, 8.525], [10.705, 8.253, 16.885], [10.44, 6.505, 10.878], [0.108, 6.268, 13.329], [6.562, 4.777, 5.762], [6.203, 0.209, 14.028], [9.288, 0.623, 12.753], [9.271, 9.478, 8.851], [9.449, 0.382, 8.021], [4.343, 6.039, 6.086], [8.344, 2.953, 5.284], [5.55, 10.193, 12.67], [5.359, 2.784, 9.828], [5.228, 6.998, 12.264], [0.892, 5.282, 6.957], [4.426, 1.811, 6.044], [4.299, 2.592, 7.467], [5.72, 2.302, 5.196], [7.813, 2.06, 24.526], [0.633, 3.542, 20.699], [2.56, 0.916, 24.945], [2.556, 0.351, 19.479], [4.313, 2.067, 24.525], [6.026, 9.452, 21.182], [9.828, 0.65, 19.74], [2.558, 6.17, 24.953], [0.81, 3.32, 22.947], [9.56, 8.61, 24.895], [2.502, 7.294, 20.91], [9.682, 7.23, 20.96], [4.428, 3.371, 20.876], [6.065, 0.916, 24.949], [2.586, 4.148, 21.204], [2.584, 9.895, 21.257], [2.366, 0.956, 17.26], [7.783, 3.428, 20.81], [8.903, 3.908, 11.41], [0.808, 5.845, 23.138], [4.308, 7.32, 24.523], [0.85, 4.934, 15.283], [9.561, 9.978, 23.416], [9.19, 5.966, 19.32], [8.043, 8.6, 20.699], [6.008, 4.5, 21.313], [9.328, 3.813, 17.081], [0.716, 7.082, 18.729], [9.558, 6.168, 24.956], [0.81, 2.063, 24.526], [6.062, 9.981, 23.42], [4.024, 1.7, 19.817], [6.06, 6.172, 24.952], [4.244, 9.64, 19.218], [7.983, 6.938, 12.233], [1.44, 0.942, 15.133], [7.813, 0.595, 23.128], [6.06, 3.358, 24.9], [9.561, 3.355, 24.908], [2.56, 9.984, 23.417], [2.557, 8.611, 24.889], [0.81, 8.571, 22.936], [7.811, 7.317, 24.525], [0.81, 0.598, 23.13], [9.56, 4.727, 23.434], [7.82, 3.318, 22.947], [6.057, 8.612, 24.895], [9.717, 9.756, 21.297], [4.311, 8.572, 22.937], [1.409, 6.405, 16.696], [0.822, 8.278, 20.707], [1.189, 1.774, 19.88], [8.064, 4.131, 18.998], [5.881, 0.473, 19.643], [4.067, 9.431, 16.075], [7.815, 8.567, 22.939], [4.309, 5.844, 23.14], [6.462, 1.033, 17.839], [4.314, 0.598, 23.133], [6.06, 4.732, 23.43], [2.562, 3.358, 24.9], [6.259, 2.054, 20.783], [9.435, 4.67, 21.322], [4.212, 5.156, 16.63], [0.809, 7.319, 24.522], [8.293, 10.312, 16.261], [4.129, 8.358, 20.852], [9.559, 0.911, 24.946], [9.418, 2.177, 20.906], [7.812, 5.844, 23.139], [2.558, 4.731, 23.429], [4.312, 3.32, 22.943], [4.191, 9.308, 12.972], [8.552, 8.014, 16.679], [0.765, 3.554, 16.658], [6.111, 8.355, 16.269], [0.844, 9.771, 19.244], [5.094, 8.915, 16.161], [6.227, 6.548, 19.465], [4.363, 4.27, 18.764], [8.273, 3.451, 12.253], [7.606, 2.993, 13.103], [9.11, 5.879, 17.312], [6.399, 6.25, 18.292], [1.88, 0.965, 16.192], [5.056, 6.842, 19.955], [2.164, 4.111, 14.017], [8.048, 0.994, 14.341], [7.988, 2.391, 16.092], [0.776, 7.262, 17.429], [7.874, 10.429, 19.733], [10.624, 4.436, 19.064], [8.685, 7.582, 14.669], [4.311, 4.747, 17.696], [8.54, 8.066, 18.844]]}, "run_times": ["melt and quench of 2 cells with the learned potential PET-MAD, 64 runs (167 atoms): 2,391 to 5,762 s each on 4 vCPUs (AMD EPYC, Intel Xeon).", "r²SCAN relaxation, 122 runs (167 atoms): 195 to 1,183 s each on 16 vCPUs (AMD EPYC, Intel Xeon).", "HSE06 single point, 4 runs (167 atoms): 502 to 599 s each on 16 vCPUs (AMD EPYC).", "r²SCAN relaxation (167 atoms): 534 s on 16 vCPUs (AMD EPYC)."]}